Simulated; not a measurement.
{"formula": "TaNb3V", "space_group": "C2/m", "property": "plasma frequency and Fermi velocity", "method": {"name": "r²SCAN", "program": "The DFT code and BoltzTraP2 26.3.1", "known_error": "In our tests on 28 metals, its plasma frequencies missed the measured ones by 13% in the median and were mostly too high, most of all in the magnets Fe and FeSn, at 1.7 and 2.6 times the measured."}, "notes": ["BoltzTraP2 interpolated the bands from 7461 irreducible k-points. The sums over the Fermi surface are at 300 K, without spin–orbit coupling. The plasma frequency is Drude's, unscreened. All electrons are taken to have one mean free path λ, which isn't calculated. Correlations that make electrons heavier are left out.", "These are the figures of the magnetic order that is given, and can change much with that order.", "The remaining notes are on the crystal's structure and ground state.", "r²SCAN can give a metal moments that are too large, or that the real one lacks, and can choose the wrong order."], "values": {"plasma_frequency_eV": 4.15, "rms_fermi_velocity_1e5_m_per_s": 3.3, "resistivity_times_mean_free_path_1e-16_ohm_m2": 10.4, "lowest_plasma_frequency_eV": 3.98, "highest_plasma_frequency_eV": 4.46, "resistivity_times_mean_free_path_along_best_axis_1e-16_ohm_m2": 8.95, "resistivity_times_mean_free_path_along_worst_axis_1e-16_ohm_m2": 12.2}, "structure": {"cell": {"a": 9.701, "b": 4.652, "c": 8.019, "beta": 106.32}, "sites": [["Ta", "4i", 0.1525, 0, 0.05], ["Nb", "4i", 0.0545, 0, 0.355], ["Nb", "4i", 0.2489, 0, 0.7405], ["Nb", "4i", 0.4517, 0, 0.1535], ["V", "4i", 0.3498, 0, 0.4482]], "relaxed_in": "r²SCAN", "starting_structure": "a calculated one from the Alexandria database"}, "ground_state": {"method": "r²SCAN", "program": "dft", "energy_above_hull_meV_per_atom": 66, "magnetic_order": "antiferromagnetic"}, "notes_on_the_results": {"notes": ["The plasma frequency is 4.46 eV at 19° from [10−1], 4.00 along b and 3.98 at 7° from [101], with a root mean square of 4.15. On their own k-mesh, these sums have 1.05 states per eV and atom at the Fermi level.", "The resistivity times λ is 8.95 × 10⁻¹⁶ Ω m² at 9° from c, 10.7 along b and 12.2 at 9° from the normal to the bc plane, with a harmonic mean of 10.4."]}, "run_times": {"this_property": ["r²SCAN single point with band energies, 23 runs (10 atoms, 576 k-points, spin-polarised): from 38 s (bands at 113 k-points) to 2.2 min (bands at 320 k-points) on 16 vCPUs, summing to 28 min.", "BoltzTraP2, band interpolation and Boltzmann transport, 4 runs (10 atoms, 20 bands): from 6 s (113 irreducible k-points) to 40 s (2,452 irreducible k-points) on 4 vCPUs (AMD EPYC), summing to 62 s.", "BoltzTraP2, band interpolation and Boltzmann transport (10 atoms, 20 bands, 7,461 irreducible k-points): 3.2 min on 32 vCPUs (AMD EPYC).", "Together these used 9.3 vCPU-hours."]}}